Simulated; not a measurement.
{"formula": "Sr2CrO4", "space_group": "P2_1/c", "property": "effective masses", "method": {"name": "r²SCAN+U without spin–orbit coupling or phonons, as the bare bands' conductivity masses, averaged over each edge's carriers at 300 K", "program": "The DFT code and BoltzTraP2 26.3.1"}, "notes": ["A carrier's mass is the harmonic mean over directions.", "The distance to the next band is the least at one k-point, among the states within 0.1 eV of the edge.", "The moments are held in their order, which a real crystal may have lost at 300 K. Another order, even of nearly the same energy, can halve or double a heavy mass.", "These masses can depend strongly on the U, and with the same U two codes differed by a quarter in one of our tests. Real carriers in such a crystal may hop as small polarons, which are left out.", "Coordinates of k are in the reciprocal axes of the conventional cell.", "The remaining notes are on the crystal's structure and ground state.", "In our tests on oxides, the gap in r²SCAN with a U missed measured ones by 0.5 eV on average, and was about as often too wide as too narrow.", "r²SCAN+U can choose the wrong magnetic order, or give one to a crystal that really has none."], "caution": "Some of these results are doubtful; see the notes after them.", "values": {"electron_mass_mₑ": 3.9, "electron_masses_by_direction_mₑ": {"at 2° from the normal to the bc plane": 6.8, "across that direction": 3.3}, "electron_density_of_states_mass_mₑ": 4.2, "effective_density_of_conduction_states_at_300_K_per_cm3": 2.2e+20, "conduction_bottom_at": "Γ", "distance_to_the_next_conduction_band_of_its_spin_eV": 0.03, "hole_mass_mₑ": 8.3, "hole_masses_by_direction_mₑ": {"at 5° from a": 6.8, "along b": 8.4, "at 5° from the normal to the ab plane": 11}, "hole_density_of_states_mass_mₑ": 6.4, "effective_density_of_valence_states_at_300_K_per_cm3": 4.1e+20, "valence_top_at": "zone-boundary point k = (0, 0.5, 0)", "distance_to_the_next_valence_band_of_its_spin_eV": 0.0}, "structure": {"cell": {"a": 5.847, "b": 7.237, "c": 11.017, "beta": 116.19}, "sites": [["Sr", "4e", 0.0166, 0.0035, 0.3004], ["Sr", "4e", 0.2937, 0.6498, 0.5669], ["Cr", "4e", 0.3524, 0.2144, 0.5837], ["O", "4e", 0.1445, 0.167, 0.1373], ["O", "4e", 0.2666, 0.1688, 0.9257], ["O", "4e", 0.2706, 0.5175, 0.0609], ["O", "4e", 0.3221, 0.7499, 0.3076]], "relaxed_in": "r²SCAN+U (U = 1 eV on Cr)", "starting_structure": "a guess, made by putting other elements into a known structure and scaling its cell"}, "ground_state": {"method": "r²SCAN+U", "program": "dft", "energy_above_hull_meV_per_atom": 5, "magnetic_order": "antiferromagnetic"}, "notes_on_the_results": {"notes": ["The gap of these bands, 2.11 eV, is well under HSE06's, 3.62, but HSE06 can overstate the gaps of such compounds, so either may be the nearer.", "The remaining notes are on the crystal's structure and ground state.", "The crystal's relaxation moved far from the starting structure.", "The crystal lies 5 meV per atom above another structure of this formula, a measured one (COD 1539958) in space group Pna2_1."], "on_the_method": {"known_error": "We have no test on magnets or on bands as narrow as its electrons' and holes', whose masses depend strongly on the functional and the U, and whose real carriers often hop as small polarons."}}, "run_times": {"this_property": ["r²SCAN+U single point with band energies, 5 runs (28 atoms, 90 k-points, spin-polarised): from 58 s (bands at 44 k-points) to 3.1 min (bands at 320 k-points) on 16 vCPUs (AMD EPYC), summing to 11 min.", "BoltzTraP2, band interpolation and Boltzmann transport (28 atoms, 18 bands, 399 irreducible k-points): 6 s on 4 vCPUs (Intel Xeon).", "Together these used 2.8 vCPU-hours."]}}